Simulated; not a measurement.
{"formula": "C4H16Cl6N2Sn", "space_group": "Pnnm", "property": "Bader charges", "method": {"name": "r²SCAN+rVV10, with Bader's analysis of the density", "program": "our DFT code", "known_error": "In our tests on over 100 crystals, our DFT code's and VASP's mean charges of an element differed by 0.01 e in the median, and by about 0.3 e at most, in perchlorates, where our DFT code's match a calculation with all the electrons."}, "notes": ["Sites are numbered by element in the order of the structure's list, and are given only where an element's atoms differ by 0.05 e or more.", "A Bader charge is not an oxidation state: in a salt it's usually smaller, and in an alloy it also counts how the atoms share the space.", "Our own script averages the atoms' charges, and gives any maximum of the density on a bond between two like atoms of a non-metal or metalloid to those atoms.", "The values leave out spin–orbit coupling.", "The remaining notes are on the crystal's structure and ground state.", "In a crystal of molecules, the gap in r²SCAN+rVV10 was typically 35 to 45% narrower than by G₀W₀ in our tests."], "structure": {"cell": {"a": 7.215, "b": 14.183, "c": 7.103}, "sites": [["N", "4g", 0.3192, 0.3658, 0], ["H", "4g", 0.0551, 0.4281, 0], ["H", "4g", 0.4374, 0.7148, 0], ["H", "8h", 0.0726, 0.3195, 0.1255], ["H", "8h", 0.1396, 0.9045, 0.3852], ["H", "8h", 0.1285, 0.7345, 0.3751], ["Sn", "2a", 0, 0, 0], ["C", "4g", 0.1144, 0.3578, 0], ["C", "4g", 0.4141, 0.2731, 0], ["Cl", "4g", 0.1791, 0.8534, 0], ["Cl", "8h", 0.2013, 0.0637, 0.2467]], "relaxed_in": "r²SCAN+rVV10", "starting_structure": "a calculated one from the Materials Project"}, "values": {"mean_charges_e": {"N": -1.1, "H": 0.17, "Sn": 2.14, "C": 0.27, "Cl": -0.64}, "charges_of_unlike_sites_e": {"H1": 0.07, "H2": 0.09, "H3": 0.07, "H4": 0.47, "H5": 0.08}, "mean_basin_volumes_Å3": {"N": 10.3, "H": 5.5, "Sn": 12.3, "C": 9.8, "Cl": 32.2}}, "ground_state": {"method": "r²SCAN+rVV10", "program": "our DFT code", "energy_above_hull_meV_per_atom": 66, "magnetic_order": "none"}, "notes_on_the_results": {"notes": ["The basins leave out 3% of the cell, where the density is under 0.001 electrons per bohr³."]}, "run_times": {"this_property": ["Our DFT code, r²SCAN+rVV10 single point with Bader charges (58 atoms, 64 k-points): 46 s on 16 vCPUs (Intel Xeon)."]}}